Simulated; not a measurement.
{"material": "amorphous Ge₃₉Te₄₀Se₂₁", "family": "selector and phase-change alloys", "design": {"base": "Ge", "second": "Te", "second_percent": 40, "third": "Se", "third_percent": 21, "fourth": null, "fourth_percent": 0}, "nominal_atomic_percent": {"Ge": 39.0, "Se": 21.0, "Te": 40.0}, "method": "One cell of this glass, which learned potentials quenched from the melt and DFT then relaxed. One cell's values scatter about the glass's. The melts were cooled under a load, which was chosen to bring six trial glasses near their measured densities. So fast a quench leaves more disorder than a real glass has, and the composition may really crystallise or unmix. VASP then calculated the cells in r²SCAN+rVV10 at one k-point, without spin. A cell counts as relaxed if no force is over 0.15 eV/Å. A learned potential proposes how the ions follow a strain or a field, and directions in which it slides are pinned. That can leave one cell's modulus a fifth too high. The moduli are Voigt's averages, an upper bound. Neighbours are counted within 0.4 Å of the sum of their covalent radii but not across four-membered rings, and their means are over the atoms. The mean bond length averages each kind of bond's median. The formation energy is from the elements' crystals and molecules, whose runs had their own cutoff and k-meshes, with no correction. The electrons' responses are plain r²SCAN's. The spectrum is of independent electrons on a finer mesh, with the empty bands raised by HSE06's shift. Tauc's line is fitted where α is 100,000 to 400,000 per cm. The index is at 1550 nm, from that spectrum alone. The index leaves out the defects' absorption, below the Tauc gap or under 0.25 eV in r²SCAN. A nearly gapless cell's index can be a fifth from the others'.", "check_against_measurements": {"summary": "Against measurements on chalcogenide films and glasses, this method's mean error, and its root-mean-square error in a change, were: density 3% low and 4% (32 cases, and 1 with no value); Young's modulus 14% low and 20% (32 cases); index 7% high and 11% (18 cases); dielectric constant κ 4% high and 24% (8 cases, and 2 with no value); Tauc gap 22% low and 29% (27 cases). Over amorphous materials of all sorts, they were 1% high and 2% for 50 bond lengths, and 1% high and 13% for 53 coordination numbers. Between like materials the Tauc gap did no better than predicting no change. There were too few cases to judge dielectric constant κ. No formation energy or thermal conductivity was compared.", "properties": {"density": {"bar": "met", "least_change_taken_as_resolved": "10%"}, "Young's modulus": {"bar": "missed, with an error in a change of 20%, against a bar of 13% and 44% for predicting no change", "least_change_taken_as_resolved": "22%"}, "refractive index": {"bar": "missed, with an error in a change of 11%, against a bar of 3.5% and 22% for predicting no change", "least_change_taken_as_resolved": "13%"}, "mean bond length": {"bar": "missed, with an error in a change of 2.7% among films, against a bar of 2% and 22% for predicting no change", "least_change_taken_as_resolved": "4%"}, "mean coordination number": {"bar": "missed, with an error in a change of 13% (15% among films), against a bar of 10% and 69% for predicting no change", "least_change_taken_as_resolved": "17%"}}, "failed": {"Tauc gap, between like materials": "an error in a change of 29%, against a bar of 9% and 24% for predicting no change"}}, "atoms_in_the_cell": {"Ge": 39, "Se": 21, "Te": 40}, "density_g_per_cm3": 4.996, "youngs_modulus_gpa": 22.785, "mean_coordination": 2.76, "mean_bond_length_angstrom": 2.544, "formation_energy_ev_per_atom": -0.043, "bulk_modulus_gpa": 16.422, "shear_modulus_gpa": 8.979, "failures": [], "structure_from_the_learned_potential": {"cubic_cell_side_angstrom": 14.669, "positions_angstrom": {"Ge": [[0.785, 11.605, 7.398], [1.762, 4.234, 8.75], [7.359, 11.549, 1.204], [13.34, 5.548, 7.749], [12.55, 4.809, 0.319], [9.77, 0.846, 12.031], [3.554, 7.007, 10.505], [5.893, 13.356, 2.299], [11.153, 12.061, 11.055], [13.511, 7.848, 13.126], [12.352, 7.908, 4.966], [10.02, 13.985, 0.92], [1.994, 12.14, 3.186], [0.44, 7.225, 7.491], [11.848, 12.86, 7.143], [1.793, 14.622, 3.106], [4.04, 3.285, 13.155], [8.384, 8.09, 1.46], [10.229, 14.453, 4.153], [7.29, 6.45, 13.0], [9.443, 1.95, 6.911], [11.617, 8.78, 8.033], [14.146, 2.989, 2.682], [13.913, 6.358, 1.624], [2.064, 13.78, 10.347], [3.481, 10.355, 11.012], [5.802, 11.019, 8.865], [9.337, 8.789, 9.246], [4.989, 9.673, 2.748], [0.695, 2.604, 0.541], [7.701, 2.145, 12.405], [7.117, 3.587, 1.345], [2.978, 1.877, 11.351], [7.879, 4.485, 8.935], [14.206, 7.008, 10.852], [6.769, 3.973, 5.366], [4.701, 13.048, 5.636], [5.059, 6.198, 2.833], [10.387, 0.811, 8.954]], "Se": [[9.799, 4.199, 7.562], [3.473, 2.672, 9.126], [12.104, 11.159, 8.856], [0.443, 8.656, 9.398], [12.325, 5.917, 9.901], [3.833, 11.696, 1.692], [10.693, 9.339, 5.82], [3.74, 9.793, 8.684], [10.867, 2.436, 10.623], [5.846, 5.602, 0.651], [7.24, 1.702, 5.992], [3.027, 8.509, 12.395], [1.461, 11.636, 11.188], [12.559, 0.055, 8.452], [11.086, 1.788, 5.165], [0.61, 7.393, 14.632], [11.994, 5.69, 5.81], [9.221, 13.798, 10.313], [6.529, 12.239, 4.414], [8.552, 0.412, 2.519], [4.164, 14.48, 11.294]], "Te": [[3.825, 0.639, 4.664], [2.679, 6.028, 7.12], [13.789, 3.339, 13.264], [14.301, 3.155, 7.809], [4.711, 3.774, 3.761], [7.618, 9.766, 7.528], [6.982, 2.19, 9.88], [11.849, 13.19, 2.576], [11.574, 3.327, 2.202], [1.673, 0.196, 0.488], [7.154, 7.494, 3.894], [12.966, 10.408, 13.266], [0.097, 10.639, 2.302], [1.525, 5.257, 11.205], [2.841, 11.137, 5.48], [13.681, 12.342, 5.433], [11.475, 0.644, 13.92], [1.49, 14.153, 7.876], [3.07, 7.798, 2.646], [6.11, 5.507, 7.351], [0.575, 0.885, 11.582], [8.619, 5.066, 3.808], [9.183, 10.364, 2.645], [9.41, 12.97, 6.148], [5.299, 5.123, 11.691], [5.928, 11.155, 11.458], [9.452, 10.004, 11.555], [2.727, 4.257, 0.532], [0.594, 5.197, 3.497], [8.723, 6.429, 10.491], [11.981, 7.953, 2.408], [5.769, 1.511, 14.107], [0.163, 8.62, 5.378], [0.721, 11.194, 14.254], [5.469, 13.483, 8.058], [6.187, 9.344, 0.284], [14.412, 1.014, 4.323], [8.777, 4.192, 13.669], [11.284, 6.576, 13.555], [8.653, 12.632, 13.891]]}}, "structure_relaxed_by_dft": {"cubic_cell_side_angstrom": 14.72, "positions_angstrom": {"Ge": [[0.835, 11.675, 7.315], [1.879, 4.317, 8.782], [7.371, 11.528, 1.14], [13.467, 5.569, 7.707], [12.641, 4.779, 0.269], [9.774, 0.848, 12.162], [3.713, 7.014, 10.657], [5.854, 13.372, 2.191], [11.154, 12.126, 11.026], [13.493, 7.857, 13.114], [12.378, 7.87, 4.933], [10.043, 14.037, 0.962], [2.048, 12.181, 3.039], [0.471, 7.301, 7.482], [11.88, 12.906, 7.184], [1.843, 14.654, 3.073], [4.083, 3.266, 13.227], [8.099, 8.027, 1.556], [10.247, 14.496, 4.233], [7.302, 6.422, 13.897], [9.472, 1.989, 7.004], [11.631, 8.743, 8.004], [14.289, 3.001, 2.614], [13.963, 6.382, 1.552], [2.105, 13.885, 10.237], [3.45, 10.415, 10.978], [5.824, 11.041, 8.862], [9.385, 8.748, 9.263], [4.944, 9.795, 2.783], [0.757, 2.597, 0.468], [7.757, 2.211, 12.631], [7.034, 3.427, 1.806], [3.005, 1.93, 11.362], [7.991, 4.653, 9.026], [14.266, 7.038, 10.864], [6.914, 3.929, 5.366], [4.751, 13.03, 5.548], [5.07, 6.371, 3.145], [10.361, 0.828, 9.034]], "Se": [[9.881, 4.258, 7.612], [3.595, 2.764, 9.155], [12.103, 11.148, 8.84], [0.423, 8.704, 9.421], [12.434, 5.875, 9.872], [3.757, 11.903, 1.407], [10.662, 9.234, 5.793], [3.77, 9.803, 8.669], [10.919, 2.409, 10.738], [5.773, 5.504, 0.969], [7.234, 1.683, 6.242], [2.951, 8.611, 12.401], [1.442, 11.733, 11.075], [12.541, 0.015, 8.567], [11.159, 1.729, 5.298], [0.577, 7.477, 14.616], [12.204, 5.601, 5.703], [9.154, 13.901, 10.367], [6.54, 12.165, 4.284], [8.583, 0.389, 2.586], [4.187, 14.559, 11.261]], "Te": [[4.039, 0.564, 4.399], [2.759, 6.163, 7.169], [13.891, 3.329, 13.25], [14.492, 3.199, 7.809], [4.669, 3.878, 4.008], [7.693, 9.857, 7.559], [7.09, 2.421, 10.098], [11.855, 13.191, 2.636], [11.718, 3.309, 2.201], [1.791, 0.212, 0.447], [6.954, 7.932, 4.005], [12.925, 10.442, 13.248], [0.071, 10.738, 2.211], [1.588, 5.316, 11.24], [2.888, 11.126, 5.345], [13.705, 12.455, 5.424], [11.522, 0.654, 14.023], [1.45, 14.232, 7.756], [3.034, 7.835, 2.648], [6.245, 5.502, 7.32], [0.58, 0.926, 11.417], [8.727, 4.593, 3.663], [9.229, 10.289, 2.514], [9.437, 12.986, 6.224], [5.417, 5.217, 12.033], [5.901, 11.22, 11.455], [9.512, 10.043, 11.535], [2.753, 4.249, 0.546], [0.706, 5.247, 3.366], [8.388, 6.661, 10.629], [12.007, 7.95, 2.38], [5.739, 1.315, 13.983], [0.064, 8.732, 5.405], [0.602, 11.34, 14.209], [5.437, 13.48, 8.005], [6.039, 9.414, 0.22], [14.545, 1.048, 4.278], [8.808, 4.06, 14.194], [11.292, 6.476, 13.547], [8.744, 12.667, 13.924]]}}, "run_times": ["melt and quench on a learned NEP in LAMMPS, and an anneal on PET-MAD-S 1.6, 6 runs (100 atoms): 1,158 to 1,199 s each on 4 vCPUs (AMD EPYC).", "r²SCAN+rVV10 relaxation in VASP, 6 runs (100 atoms): 537 to 1,486 s each on 16 vCPUs (AMD EPYC, Intel Xeon).", "r²SCAN response to a field in VASP, 3 runs (100 atoms): 1,181 to 4,042 s each on 16 vCPUs (AMD EPYC, Intel Xeon).", "r²SCAN+rVV10 force constants in VASP, 3 runs (100 atoms): 435 to 777 s each on 16 vCPUs (AMD EPYC, Intel Xeon).", "r²SCAN+rVV10 elastic constants in VASP, 6 runs (100 atoms): 809 to 1,899 s each on 16 vCPUs (AMD EPYC, Intel Xeon).", "HSE06 levels in VASP, 4 runs (100 atoms): 190 to 321 s each on 16 vCPUs (AMD EPYC).", "r²SCAN optical spectrum in VASP, 4 runs (100 atoms): 359 to 919 s each on 16 vCPUs (AMD EPYC, Intel Xeon).", "r²SCAN response to a field in VASP, with no result: 150 s on 16 vCPUs (AMD EPYC)."]}